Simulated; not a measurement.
{"formula": "LaWN3", "space_group": "R3m", "property": "Bader charges", "method": {"name": "r²SCAN, with Bader's analysis of the density", "program": "our DFT code", "known_error": "In our tests on over 100 crystals, our DFT code's and VASP's mean charges of an element differed by 0.01 e in the median, and by about 0.3 e at most, in perchlorates, where our DFT code's match a calculation with all the electrons."}, "notes": ["A Bader charge is not an oxidation state: in a salt it's usually smaller, and in an alloy it also counts how the atoms share the space.", "Our own script averages the atoms' charges, and gives any maximum of the density on a bond between two like atoms of a non-metal or metalloid to those atoms.", "The values leave out spin–orbit coupling.", "The remaining notes are on the crystal's structure and ground state.", "With spin–orbit coupling a gap in r²SCAN is usually too narrow, so it needn't be nearer the real one than the gap without."], "caution": "The crystal's structure or ground state is in some doubt; see the notes after the results.", "structure": {"cell": {"a": 5.669, "c": 7.03}, "sites": [["La", "3a", 0, 0, 0], ["W", "3a", 0, 0, 0.4986], ["N", "9b", 0.1644, 0.8356, 0.2882]], "relaxed_in": "r²SCAN", "starting_structure": "a calculated one from the Materials Project"}, "values": {"mean_charges_e": {"La": 2.02, "W": 2.6, "N": -1.54}, "mean_basin_volumes_Å3": {"La": 18.2, "W": 9.5, "N": 12.5}}, "ground_state": {"method": "r²SCAN", "program": "our DFT code", "energy_above_hull_meV_per_atom": 17, "magnetic_order": "none"}, "notes_on_the_results": {"notes": ["The remaining notes are on the crystal's structure and ground state.", "The crystal lies 17 meV per atom above another structure of this formula, one from the Materials Project in space group R3c.", "At its size, the gap in r²SCAN is typically 20 to 40% too narrow, by our tests, and can be under half the real one."]}, "run_times": {"this_property": ["Our DFT code, r²SCAN single point with Bader charges (5 atoms, 9×9×9 k-mesh): 9 s on 4 vCPUs (AMD EPYC)."]}}